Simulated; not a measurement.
{"formula": "Sr2ZnBr6", "space_group": "P2_1/c", "property": "relaxed structure and formation energy", "method": {"name": "r²SCAN+rVV10", "program": "dft"}, "notes": ["A learned potential took the relaxation's first steps, and DFT finished it. No distortion of lower symmetry was looked for, except any that an order of spins or orbitals brings, so the crystal may be unstable against one.", "The hull is built from a list of measured and predicted phases of these elements, in the same method. Most of those were relaxed by a learned potential and then loosely by DFT, which in a few left the potential's cell as it was.", "A label such as Br1 counts that element's sites, in the structure's order.", "The formation energy is relative to fcc Sr (ferromagnetic in r²SCAN+rVV10, unlike the real metal; the moments lower that metal by about 8 meV per Sr atom), hcp Zn and solid Br₂.", "Our list of phases has no other structure of this formula, so none was compared.", "The gap of a halide in r²SCAN+rVV10 is typically 25 to 35% too narrow, by our tests."], "structure": {"cell": {"a": 6.813, "b": 7.847, "c": 11.753, "beta": 124.24}, "sites": [["Sr", "4e", 0.287, 0.1101, 0.7462], ["Zn", "2a", 0, 0, 0], ["Br", "4e", 0.1375, 0.0233, 0.2495], ["Br", "4e", 0.2174, 0.694, 0.0538], ["Br", "4e", 0.3774, 0.1692, 0.0546]], "relaxed_in": "r²SCAN+rVV10", "before_relaxation": {"source": "a calculated one from the Alexandria database", "space_group": "P2_1/c", "cell": {"a": 7.012, "b": 7.975, "c": 12.028, "beta": 124.46}, "sites": [["Sr", "4e", 0.2836, 0.1106, 0.7453], ["Zn", "2a", 0, 0, 0], ["Br", "4e", 0.1263, 0.0282, 0.2458], ["Br", "4e", 0.2209, 0.6932, 0.0571], ["Br", "4e", 0.3729, 0.164, 0.0576]]}}, "values": {"formation_energy_eV_per_atom": -1.94, "energy_above_hull_meV_per_atom": 15, "cohesive_energy_eV_per_atom": 3.55, "band_gap_eV": 4.17, "gap_is_direct": true, "least_direct_gap_eV": 4.17, "density_g_per_cm3": 4.6, "volume_Å3_per_atom": 28.86, "magnetic_order": "none", "dimensions_of_bonding": 3, "is_polar": false, "nearest_neighbours_Å": {"Zn–Br": 2.53, "Sr–Br": 3.06}, "neighbours": {"Sr": "8 Br at 3.06 to 3.35 Å [1 more Br at 4.03 Å]", "Zn": "6 Br (2 at 2.53, 2 at 2.63 and 2 at 2.70 Å) [ZnBr₆ octahedron, angles 87 to 93°]", "Br1": "1 Zn at 2.53 Å and 2 Sr at 3.06 and 3.10 Å", "Br2": "1 Zn at 2.70 Å and 3 Sr (1 at 3.13, 1 at 3.22 and 1 at 3.32 Å)", "Br3": "1 Zn at 2.63 Å and 3 Sr (1 at 3.08, 1 at 3.16 and 1 at 3.35 Å)"}, "shortest_distances_of_other_pairs_Å": {"Sr–Zn": 3.9}, "lowest_mixture_of_other_formulas": [{"formula": "SrZnBr4", "space_group": "Pnna", "share_of_atoms": 0.667, "formation_energy_eV_per_atom": -1.72, "structure_is_by_analogy": true}, {"formula": "SrBr2", "space_group": "P4/n", "share_of_atoms": 0.333, "formation_energy_eV_per_atom": -2.424, "structure_is_from": "the Materials Project"}], "energy_above_that_mixture_meV_per_atom": 15}, "notes_on_the_results": {"notes": ["Through its 8 Br, Sr shares a face with 1 Zn, edges with 4 Sr and 2 Zn, and corners with 6 Sr and 1 Zn. Through its 6 Br, Zn shares faces with 2 Sr, edges with 4 Sr, and corners with 2 Sr.", "No moments survive from a start with parallel spins.", "The band gap is direct, at Γ."], "on_the_method": {"known_error": "On compounds with a large volume per atom in our tests, it missed measured formation enthalpies by 0.06 eV per atom and volumes by 1.7% on average. Its competing phases and elements may have used any of our builds. Put on one zero, their energies agreed within 0.13 meV per atom in nine of ten, but about one magnetic run in fifty ended in another state."}}, "run_times": {"relaxation_and_ground_state": ["The learned potential PET-MAD, first guess at the structure, which DFT may not use (18 atoms): 10 s on 4 vCPUs (Intel Xeon).", "r²SCAN+rVV10 single point, 2 runs (18 atoms): 12 s (72 k-points) and 16 s (24 k-points, spin-polarised) on 16 vCPUs (Intel Xeon).", "r²SCAN+rVV10 relaxation (18 atoms, 24 k-points, 5 steps): 17 s on 16 vCPUs (Intel Xeon).", "r²SCAN+rVV10 single point with band energies (18 atoms, 24 k-points, bands at 69 k-points): 20 s on 16 vCPUs (Intel Xeon).", "r²SCAN+rVV10 single point with band energies (18 atoms, 24 k-points, bands at 5 k-points): 22 s on 4 vCPUs (Intel Xeon).", "Together these used 19 vCPU-minutes."]}}